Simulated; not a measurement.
{"material": "amorphous SiO₂/largely crystalline HfO₂ with an oxide layer of 75% Te and 25% Ga", "family": "dipole layers between amorphous silica and largely crystalline hafnia", "design": {"dopant": "Ga", "codopant": "Te", "share": 75}, "added_cations_1e14_per_cm2": {"Ga": 1.81, "Te": 5.44}, "method": "Learned potentials made this structure. NEP89 quenched the two films, and PET-MAD relaxed them, and then, with every mass set to 25 u, melted the middle of the stack at 5000 K, held it at 3200 K for 4.5 ps, cooled it to 1400 K in 9 ps and then to 100 K, and relaxed it. r²SCAN at 500 eV (PAW, Γ point, dipole correction) then relaxed it for up to 12 steps, towards 0.12 eV/Å. Atoms tagged 0 stayed where the potentials put them, and those tagged 2 moved as one body. The undoped stacks' and crystalline oxides' values were calculated beforehand in the DFT code, with the same PAW files. A threshold shift is the vacuum step of a blank, which is the same stack with a layer of HfO₂, less this stack's.", "check_against_measurements": "This method missed its check: for six elements, differences between mean shifts were 0.32 V off, where 0.25 was allowed and predicting no change gives 0.44. That supports a large change's direction, and not its size. The other quantities are unchecked. No measured shift was compared for Ga. No measured shift was compared for Te.", "limits": "There is no silicon channel, gate metal or fixed charge, and the layer was put at the interface by hand. The potentials have no explicit long-range electrostatics. PET-MAD's energies favour large dipoles more than r²SCAN's do, so it probably exaggerates differences between layers. The slab's free faces can set its gap. The melt's height is fixed by an assumed volume for each oxide, which the added thickness mostly repeats.", "note": "This is one small glass. Its step scatters from glass to glass by 0.6 to 1.2 V, depending on the layer, so only the mean of many is a prediction. A state's shares are as the DFT code divides it among the atoms, and another division would give other shares.", "zero_of_the_shifts": "The blank only adds HfO₂ to HfO₂, which should shift nothing, yet its vacuum step lies 0.26 ± 0.05 V from that of the stack with no layer, for an unknown cause. So the zero of these shifts is unsure by about that much, and those from the blank were mostly more negative than the measured ones.", "threshold_shift_of_all_cells_V": {"mean": -0.64, "standard_error": 0.068, "cells": 127, "mean_from_the_stack_with_no_layer": -0.374}, "r2SCAN": {"vacuum_step_hafnia_less_silica_eV": -2.118, "slab_gap_eV": 3.663, "highest_filled_state_shares": {"Si": 0.01, "O": 0.85, "Hf": 0.0, "Te": 0.13, "Ga": 0.0}, "lowest_empty_state_shares": {"Si": 0.0, "O": 0.45, "Hf": 0.13, "Te": 0.41, "Ga": 0.01}, "threshold_shift_V": 0.745, "largest_force_left_eV_per_angstrom": 0.093, "dopants": {"Ga": {"effective_coordination_number": 3.86, "oxygen_bond_angstrom": 1.842, "share_of_its_oxygens_on_Si": 0.38, "share_of_its_oxygens_on_Hf": 0.38}, "Te": {"effective_coordination_number": 3.26, "oxygen_bond_angstrom": 1.925, "share_of_its_oxygens_on_Si": 0.1, "share_of_its_oxygens_on_Hf": 0.8}}, "Si_O_Si_bridges": 43, "oxygens_on_one_Si": 10, "O_O_bonds": 0}, "structure_from_the_learned_potentials": {"cell_angstrom": [10.5, 10.5, 30.0], "elements": "Si Si Si O Si O Si O O O O Si Si Si Si O O Si O Si Si O O Si O Si O O Si O O Si O Si O Si Si O Si Si Si O O O O O O O O Si O O O O Si O O O O O O O O O O O O O O O O O O Hf Hf O O O O O O O O O Hf O O O O O O O O Hf O O O Hf O Hf O O Hf O Hf Hf Hf O O O Hf O O Hf Hf O O Hf O O Hf Hf O O O Hf Hf O O Hf Hf O Hf O O O O Hf Hf O O Hf O O O Te Te O O O O O Te O O O Te O Ga O O O Te O Te O Ga", "tags": "10111100011101110101110110100110100001000111000001010100100100000101011121111211211122212221211122121122112222222211222211212111121121211212122111111111111111111111111", "positions_angstrom": [[3.017, 6.991, 11.331], [4.583, 10.281, 6.367], [5.751, 6.169, 11.383], [0.851, 0.152, 11.284], [2.437, 2.64, 14.555], [8.396, 3.826, 10.324], [7.96, 3.932, 8.753], [3.571, 0.845, 5.609], [2.392, 4.998, 7.871], [7.32, 0.296, 14.443], [6.055, 6.88, 9.939], [8.77, 0.604, 13.768], [2.43, 1.911, 6.126], [1.902, 4.272, 11.822], [4.578, 3.286, 10.626], [3.096, 0.545, 10.099], [4.439, 0.126, 7.97], [9.126, 3.73, 14.094], [9.932, 1.533, 7.626], [9.454, 4.731, 11.17], [9.809, 10.246, 11.014], [4.474, 6.977, 12.018], [4.771, 2.489, 9.148], [2.392, 10.13, 11.262], [5.046, 2.25, 11.814], [3.667, 1.329, 8.772], [3.24, 6.368, 9.855], [2.744, 3.464, 5.698], [8.448, 7.494, 6.924], [7.161, 8.57, 19.926], [3.08, 10.327, 12.708], [3.612, 7.319, 6.654], [2.111, 5.877, 12.145], [7.721, 10.218, 6.186], [0.664, 5.128, 6.006], [2.115, 6.365, 8.703], [6.062, 6.389, 8.393], [0.479, 4.161, 11.038], [2.249, 4.91, 6.246], [8.604, 1.15, 8.479], [9.87, 1.815, 6.022], [5.43, 4.626, 10.891], [9.84, 8.711, 10.537], [9.126, 6.224, 10.598], [9.361, 3.34, 5.684], [0.924, 1.578, 5.557], [7.606, 2.42, 8.294], [9.434, 7.773, 8.202], [8.337, 8.736, 5.884], [9.862, 7.35, 9.7], [4.711, 6.505, 7.533], [3.003, 3.646, 10.804], [7.852, 10.403, 7.798], [8.926, 10.364, 12.353], [9.651, 4.77, 6.428], [9.295, 4.494, 8.001], [0.764, 6.602, 9.482], [6.132, 10.405, 5.84], [3.072, 6.178, 5.598], [9.23, 4.672, 12.767], [4.128, 8.732, 6.068], [7.008, 7.414, 7.618], [8.808, 6.131, 6.094], [6.715, 4.896, 8.382], [2.352, 7.602, 7.664], [9.868, 0.092, 14.811], [8.712, 0.802, 5.442], [2.409, 8.487, 11.111], [2.51, 1.845, 7.753], [9.089, 0.737, 9.952], [6.912, 6.255, 12.464], [10.394, 3.716, 15.064], [8.552, 1.712, 24.484], [9.592, 1.869, 18.988], [6.12, 10.35, 20.344], [3.939, 6.737, 18.486], [5.0, 0.065, 18.656], [8.522, 3.463, 22.53], [7.944, 0.417, 19.6], [2.605, 10.316, 16.972], [0.867, 8.698, 24.558], [0.009, 10.325, 18.861], [6.837, 5.246, 20.274], [0.458, 3.428, 19.438], [4.676, 5.2, 23.014], [8.555, 8.705, 24.494], [8.519, 10.452, 22.538], [3.706, 2.863, 19.781], [5.796, 3.454, 22.718], [3.306, 1.705, 24.496], [8.525, 6.963, 22.528], [0.706, 1.888, 17.473], [0.552, 6.957, 22.728], [2.128, 3.829, 20.377], [6.359, 6.979, 15.44], [9.785, 5.745, 20.79], [3.307, 8.696, 24.484], [7.266, 6.954, 24.11], [9.194, 3.463, 17.494], [9.932, 5.209, 23.015], [2.442, 3.581, 15.86], [3.932, 1.826, 14.449], [7.26, 3.458, 24.11], [3.273, 6.934, 22.536], [7.92, 6.768, 20.51], [1.016, 10.23, 20.573], [9.932, 8.704, 23.027], [3.266, 10.457, 22.539], [3.267, 3.445, 22.53], [3.305, 5.192, 24.49], [9.932, 1.706, 23.022], [0.865, 1.707, 24.552], [0.862, 5.206, 24.548], [7.263, 10.456, 24.118], [3.016, 10.173, 14.644], [1.665, 1.227, 14.901], [0.544, 3.456, 22.732], [2.017, 10.452, 24.128], [6.116, 8.702, 24.542], [0.545, 10.454, 22.744], [5.614, 3.595, 20.17], [3.636, 7.095, 20.448], [6.111, 5.205, 24.539], [5.613, 1.695, 20.973], [8.552, 5.213, 24.481], [0.137, 7.503, 15.57], [0.665, 3.937, 16.918], [1.599, 8.833, 15.014], [6.64, 2.308, 16.396], [2.015, 6.948, 24.121], [8.679, 9.274, 18.557], [1.983, 8.335, 20.318], [4.675, 1.706, 23.02], [1.895, 5.808, 20.576], [6.113, 1.711, 24.543], [10.321, 1.401, 20.89], [7.117, 9.408, 16.994], [4.683, 8.7, 23.017], [0.437, 0.155, 16.476], [5.791, 10.455, 22.734], [5.143, 4.201, 18.099], [2.016, 3.452, 24.119], [5.798, 6.95, 22.719], [4.381, 5.182, 20.913], [8.898, 7.193, 18.787], [5.6, 8.307, 16.489], [0.435, 6.966, 19.796], [1.991, 3.362, 13.179], [7.834, 4.451, 14.831], [0.696, 5.954, 16.613], [4.749, 8.716, 20.919], [4.86, 9.474, 15.224], [3.468, 1.119, 18.159], [7.267, 2.932, 18.989], [2.335, 4.508, 18.266], [8.943, 0.673, 17.255], [5.556, 2.709, 13.647], [2.515, 0.604, 19.691], [7.451, 0.653, 16.203], [8.818, 2.228, 13.561], [4.846, 4.35, 13.883], [10.018, 8.567, 20.793], [3.773, 5.242, 17.303], [9.113, 7.096, 14.5], [7.328, 3.862, 17.291], [10.066, 8.776, 16.949], [7.563, 6.225, 14.138]]}, "structure_after_r2SCAN": {"cell_angstrom": [10.5, 10.5, 30.0], "elements": "Si Si Si O Si O Si O O O O Si Si Si Si O O Si O Si Si O O Si O Si O O Si O O Si O Si O Si Si O Si Si Si O O O O O O O O Si O O O O Si O O O O O O O O O O O O O O O O O O Hf Hf O O O O O O O O O Hf O O O O O O O O Hf O O O Hf O Hf O O Hf O Hf Hf Hf O O O Hf O O Hf Hf O O Hf O O Hf Hf O O O Hf Hf O O Hf Hf O Hf O O O O Hf Hf O O Hf O O O Te Te O O O O O Te O O O Te O Ga O O O Te O Te O Ga", "tags": "10111100011101110101110110100110100001000111000001010100100100000101011121111211211122212221211122121122112222222211222211212111121121211212122111111111111111111111111", "positions_angstrom": [[2.965, 7.055, 11.311], [4.583, 10.281, 6.367], [5.666, 6.205, 11.342], [0.794, 0.196, 11.313], [2.243, 2.815, 14.516], [8.336, 3.85, 10.335], [7.96, 3.932, 8.753], [3.571, 0.845, 5.609], [2.392, 4.998, 7.871], [7.088, 0.476, 14.29], [6.008, 6.916, 9.919], [8.566, 0.736, 13.655], [2.43, 1.911, 6.126], [1.816, 4.357, 11.736], [4.486, 3.334, 10.585], [3.054, 0.574, 10.088], [4.439, 0.126, 7.97], [8.965, 3.845, 13.996], [9.932, 1.533, 7.626], [9.39, 4.798, 11.124], [9.765, 10.275, 11.013], [4.416, 7.026, 12.009], [4.771, 2.489, 9.148], [2.339, 10.191, 11.258], [4.849, 2.33, 11.832], [3.667, 1.329, 8.772], [3.235, 6.415, 9.853], [2.744, 3.464, 5.698], [8.448, 7.494, 6.924], [6.774, 8.918, 19.802], [3.009, 10.439, 12.701], [3.612, 7.319, 6.654], [2.029, 5.951, 12.093], [7.721, 10.218, 6.186], [0.664, 5.128, 6.006], [2.115, 6.365, 8.703], [6.062, 6.389, 8.393], [0.402, 4.227, 10.954], [2.249, 4.91, 6.246], [8.604, 1.15, 8.479], [9.87, 1.815, 6.022], [5.352, 4.66, 10.862], [9.826, 8.74, 10.544], [9.063, 6.272, 10.532], [9.361, 3.34, 5.684], [0.924, 1.578, 5.557], [7.606, 2.42, 8.294], [9.434, 7.773, 8.202], [8.337, 8.736, 5.884], [9.867, 7.387, 9.692], [4.711, 6.505, 7.533], [2.913, 3.727, 10.717], [7.852, 10.403, 7.798], [8.808, 10.422, 12.299], [9.651, 4.77, 6.428], [9.295, 4.494, 8.001], [0.768, 6.628, 9.491], [6.132, 10.405, 5.84], [3.072, 6.178, 5.598], [9.193, 4.808, 12.721], [4.128, 8.732, 6.068], [7.008, 7.414, 7.618], [8.808, 6.131, 6.094], [6.715, 4.896, 8.382], [2.352, 7.602, 7.664], [9.636, 0.237, 14.732], [8.712, 0.802, 5.442], [2.373, 8.553, 11.109], [2.51, 1.845, 7.753], [9.082, 0.772, 9.949], [6.846, 6.262, 12.396], [10.203, 3.785, 14.995], [8.049, 2.037, 24.244], [9.217, 2.202, 18.819], [5.76, 10.689, 20.156], [3.528, 7.039, 18.241], [4.674, 0.383, 18.46], [8.019, 3.787, 22.289], [7.571, 0.758, 19.389], [2.28, 10.51, 16.904], [0.364, 9.022, 24.317], [-0.336, 10.688, 18.71], [6.31, 5.611, 20.114], [0.11, 3.81, 19.225], [4.173, 5.525, 22.774], [8.052, 9.029, 24.253], [8.016, 10.776, 22.297], [3.333, 3.106, 19.568], [5.293, 3.778, 22.477], [2.803, 2.029, 24.256], [8.022, 7.287, 22.288], [0.43, 2.174, 17.378], [0.049, 7.281, 22.488], [1.809, 4.188, 20.154], [6.163, 7.162, 15.337], [9.317, 6.072, 20.553], [2.804, 9.02, 24.244], [6.763, 7.278, 23.87], [8.862, 3.785, 17.328], [9.429, 5.533, 22.775], [2.215, 3.803, 15.798], [3.746, 2.011, 14.46], [6.757, 3.782, 23.87], [2.77, 7.258, 22.296], [7.467, 7.084, 20.265], [0.658, 10.546, 20.393], [9.429, 9.028, 22.787], [2.763, 10.782, 22.299], [2.764, 3.769, 22.29], [2.802, 5.516, 24.25], [9.429, 2.03, 22.782], [0.362, 2.031, 24.312], [0.359, 5.531, 24.308], [6.76, 10.78, 23.878], [2.804, 10.333, 14.619], [1.451, 1.415, 14.846], [0.041, 3.78, 22.491], [1.514, 10.776, 23.887], [5.613, 9.026, 24.301], [0.042, 10.778, 22.504], [5.217, 3.904, 19.92], [3.184, 7.428, 20.18], [5.608, 5.529, 24.299], [5.254, 2.03, 20.769], [8.049, 5.537, 24.241], [-0.11, 7.792, 15.482], [0.381, 4.194, 16.84], [1.406, 8.985, 14.863], [6.341, 2.546, 16.247], [1.512, 7.272, 23.881], [8.368, 9.581, 18.438], [1.52, 8.64, 20.035], [4.172, 2.03, 22.78], [1.414, 6.164, 20.37], [5.61, 2.035, 24.303], [9.94, 1.755, 20.692], [6.887, 9.665, 16.852], [4.18, 9.024, 22.777], [0.164, 0.437, 16.405], [5.288, 10.779, 22.493], [4.774, 4.517, 17.864], [1.513, 3.776, 23.878], [5.295, 7.275, 22.479], [3.828, 5.45, 20.646], [8.379, 7.478, 18.522], [5.446, 8.453, 16.45], [-0.008, 7.239, 19.534], [1.856, 3.475, 13.103], [7.676, 4.592, 14.726], [0.44, 6.201, 16.452], [4.286, 9.027, 20.685], [4.608, 9.594, 15.25], [3.118, 1.393, 17.996], [6.912, 3.294, 18.798], [2.046, 4.836, 18.098], [8.653, 0.988, 17.086], [5.345, 2.87, 13.624], [2.187, 0.872, 19.534], [7.167, 0.895, 16.038], [8.627, 2.361, 13.431], [4.637, 4.508, 13.849], [9.566, 8.882, 20.517], [3.418, 5.535, 17.042], [8.883, 7.333, 14.421], [7.009, 4.139, 17.059], [9.845, 9.034, 16.91], [7.394, 6.388, 14.081]]}, "run_times": ["melt and quench of 2 cells with the learned potential PET-MAD, 64 runs (167 atoms): 2,304 to 5,700 s each on 4 vCPUs (AMD EPYC, Intel Xeon).", "r²SCAN relaxation, 128 runs (167 atoms): 124 to 1,288 s each on 16 vCPUs (AMD EPYC, Intel Xeon).", "HSE06 single point, 3 runs (167 atoms): 437 to 602 s each on 16 vCPUs (AMD EPYC)."]}